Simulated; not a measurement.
{"formula": "Pd15AuSn4", "space_group": "P4/mmm", "property": "plasma frequency and Fermi velocity", "method": {"name": "r²SCAN", "program": "The DFT code and BoltzTraP2 26.3.1", "known_error": "In our tests on 28 metals, its plasma frequencies missed the measured ones by 13% in the median and were mostly too high, most of all in the magnets Fe and FeSn, at 1.7 and 2.6 times the measured."}, "notes": ["BoltzTraP2 interpolated the bands from 7854 irreducible k-points. The sums over the Fermi surface are at 300 K, without spin–orbit coupling. The plasma frequency is Drude's, unscreened. All electrons are taken to have one mean free path λ, which isn't calculated. Correlations that make electrons heavier are left out."], "values": {"plasma_frequency_eV": 2.5, "rms_fermi_velocity_1e5_m_per_s": 2.22, "resistivity_times_mean_free_path_1e-16_ohm_m2": 21.4, "lowest_plasma_frequency_eV": 2.02, "highest_plasma_frequency_eV": 2.71, "resistivity_times_mean_free_path_along_best_axis_1e-16_ohm_m2": 18.9, "resistivity_times_mean_free_path_along_worst_axis_1e-16_ohm_m2": 29.2}, "structure": {"cell": {"a": 4.002, "c": 19.884}, "sites": [["Pd", "1a", 0, 0, 0], ["Pd", "2e", 0, 0.5, 0.5], ["Pd", "2g", 0, 0, 0.2001], ["Pd", "2g", 0, 0, 0.3996], ["Pd", "4i", 0, 0.5, 0.1003], ["Pd", "4i", 0, 0.5, 0.299], ["Au", "1c", 0.5, 0.5, 0], ["Sn", "2h", 0.5, 0.5, 0.1967], ["Sn", "2h", 0.5, 0.5, 0.3992]], "relaxed_in": "r²SCAN", "starting_structure": "a calculated one from the Alexandria database"}, "ground_state": {"method": "r²SCAN", "program": "dft", "energy_above_hull_meV_per_atom": 18, "magnetic_order": "none"}, "notes_on_the_results": {"notes": ["The plasma frequency is 2.71 eV in the ab plane and 2.02 along c, with a root mean square of 2.50. On their own k-mesh, these sums have 0.78 states per eV and atom at the Fermi level.", "The resistivity times λ is 18.9 × 10⁻¹⁶ Ω m² in the ab plane and 29.2 along c, with a harmonic mean of 21.4."]}, "run_times": {"this_property": ["r²SCAN single point with band energies, 35 runs (20 atoms, 144 k-points): from 18 s (bands at 40 k-points) to 87 s (bands at 491 k-points) on 16 vCPUs, summing to 29 min.", "BoltzTraP2, band interpolation and Boltzmann transport, 6 runs (20 atoms): from 3 s (17 bands, 40 irreducible k-points) to 64 s (17 bands, 2,880 irreducible k-points) on 4 vCPUs (Intel Xeon), summing to 91 s.", "BoltzTraP2, band interpolation and Boltzmann transport (20 atoms, 17 bands, 7,854 irreducible k-points): 4.5 min on 32 vCPUs (AMD EPYC).", "Together these used 10 vCPU-hours."]}}